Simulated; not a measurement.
{"formula": "In2Rh2O7", "space_group": "Fd-3m", "property": "magnetocrystalline anisotropy and orbital moments", "method": {"name": "r²SCAN with spin–orbit coupling, by second variation with a local stand-in for r²SCAN's exchange–correlation kernel in the spins' response", "program": "dft", "known_error": "On 20 ferromagnetic metals in our tests, given their measured structures and orders, it had the measured easy direction for 15 and the anisotropy constant within a factor of two for 10, but another order can reverse its sign."}, "notes": ["These values belong to the calculated collinear order, which may well not be the real one, and another order would have others.", "The finest k-mesh has 216 points, with 139 empty bands and a smearing of 0.1 eV.", "By its cubic symmetry the crystal has no anisotropy of second order.", "An element's sites are numbered as they come in the structure.", "The remaining notes are on the crystal's structure and ground state.", "Without a U, r²SCAN can turn an insulating oxide or halide with moments into a metal.", "r²SCAN can give a metal moments that are too large, or that the real one lacks, and can choose the wrong order."], "caution": "The crystal's structure or ground state is in some doubt; see the notes after the results.", "structure": {"origin_choice": 2, "cell": {"a": 9.948}, "sites": [["In", "16c", 0, 0, 0], ["Rh", "16d", 0.5, 0.5, 0.5], ["O", "8a", 0.125, 0.125, 0.125], ["O", "48f", 0.4125, 0.125, 0.125]], "relaxed_in": "r²SCAN", "starting_structure": "a calculated one from the Alexandria database"}, "values": {"anisotropy_constant_MJ_per_m3": null}, "ground_state": {"method": "r²SCAN", "program": "dft", "energy_above_hull_meV_per_atom": 41, "magnetic_order": "ferromagnetic"}, "notes_on_the_results": {"notes": ["None of the figures below is given as a value, since it is an oxide or a halide that comes out as a metal, which is often false and then spoils the anisotropy.", "Spin–orbit coupling is added to the collinear state by second variation. In r²SCAN the spin moments within atomic spheres are Rh 0.53, O1 0.06, O2 0.09 μB. The net spin moment gives μ₀M = 0.19 T.", "Orbital moments within atomic spheres, in second variation, with the spins along a, and positive where parallel to the atom's spin: Rh 0.075; O1 −0.003; O2 0.005 μB.", "The remaining notes are on the crystal's structure and ground state.", "The Rh ions lie on a symmetry axis and, by a rough count from the net moment, may have their d level partly filled. Uniform strains that split it led to no clearly lower state, but no run started from a Jahn–Teller distortion that alternates from ion to ion. So r²SCAN could have missed a gap that needs such a distortion, or an order of the orbitals or charges.", "The ground state leaves out spin–orbit coupling, which is strong on Rh, and can change or remove the moments, and with them the order and any gap."]}, "run_times": {"this_property": ["r²SCAN single point with force-theorem magnetic anisotropy (22 atoms, 6×6×6 k-mesh, spin-polarised): 29 s on 16 vCPUs (AMD EPYC)."]}}